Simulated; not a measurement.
{"material": "amorphous Si₉₅Zr₅ oxynitride with 80% N", "family": "silicate glasses and oxynitrides", "design": {"base": "Si", "second": "Zr", "second_percent": 5, "third": null, "third_percent": 0, "fourth": null, "fourth_percent": 0, "nitrogen": 80}, "nominal_atomic_percent": {"N": 47.06, "O": 11.76, "Si": 39.12, "Zr": 2.06}, "method": "The learned potential PET-MAD-S 1.6 cooled 6 melts of about 102 atoms (starting temperature 3900 to 4300 K) at 86 to 94 K/ps, with its pressure corrected to DFT's, to 45% of their starting temperature, and then to 300 K in a few ps. r²SCAN+rVV10 then relaxed each glass's atoms and volume at 0 K. Springs kept the hot anions from pairing. So fast a quench leaves more disorder than a real glass has, and the composition may really crystallise or unmix. VASP then calculated the cells in r²SCAN+rVV10 at one k-point, without spin. A cell counts as relaxed if no force is over 0.15 eV/Å. A learned potential proposes how the ions follow a strain or a field, and directions in which it slides are pinned. That can leave one cell's modulus a fifth too high. The moduli are Voigt's averages, an upper bound. Neighbours are counted within 1.32 times the cation's usual distance to its three nearest anions, and their means are over the cations. The mean bond length averages each kind of bond's median. The formation energy is from the elements' crystals and molecules, whose runs had their own cutoff and k-meshes, with no correction. The electrons' responses are plain r²SCAN's. The spectrum is of independent electrons on a finer mesh, with the empty bands raised by HSE06's shift. Tauc's line is fitted where α is 30,000 to 200,000 per cm, and no gap is given where it ends well below the cells' lowest transitions. The index is at 633 nm, from ε∞ in a finite field, with that spectrum's dispersion.", "check_against_measurements": {"summary": "Against measurements on dense films and bulk glasses of oxides and oxynitrides, this method's mean error, and its root-mean-square error in a change, were: density 1% low and 5% (45 cases); Young's modulus 18% low and 21% (29 cases); index 1% high and 3% (34 cases); dielectric constant κ 3% low and 37% (76 cases); Tauc gap 13% low and 23% (31 cases, and 1 with no value). Over amorphous materials of all sorts, they were 1% high and 2% for 50 bond lengths, and 1% high and 13% for 53 coordination numbers. No formation energy or thermal conductivity was compared.", "properties": {"density": {"bar": "met", "least_change_taken_as_resolved": "12%"}, "Young's modulus": {"bar": "missed, with an error in a change of 21% (23% among films), against a bar of 11% and 64% for predicting no change", "least_change_taken_as_resolved": "26%"}, "refractive index": {"bar": "missed, with an error in a change of 4.1% among films, against a bar of 3.5% and 19% for predicting no change", "least_change_taken_as_resolved": "7%"}, "dielectric constant κ": {"bar": "missed, with an error in a change of 37% (45% among films), against a bar of 15% and 90% for predicting no change", "least_change_taken_as_resolved": "45%"}, "Tauc gap": {"bar": "missed, with an error in a change of 23%, against a bar of 9% and 39% for predicting no change", "least_change_taken_as_resolved": "26%"}, "mean bond length": {"bar": "missed, with an error in a change of 2.7% among films, against a bar of 2% and 22% for predicting no change", "least_change_taken_as_resolved": "4%"}, "mean coordination number": {"bar": "missed, with an error in a change of 13% (15% among films), against a bar of 10% and 69% for predicting no change", "least_change_taken_as_resolved": "17%"}}}, "density_g_per_cm3": {"mean": 3.079, "standard_error": 0.027, "cells": 6}, "youngs_modulus_gpa": {"mean": 206.357, "standard_error": 3.894, "cells": 6}, "refractive_index": {"mean": 1.997, "standard_error": 0.008, "cells": 4}, "static_dielectric_constant": {"mean": 8.866, "standard_error": 0.236, "cells": 4}, "tauc_gap_ev": {"mean": 3.773, "standard_error": 0.116, "cells": 4}, "mean_coordination": {"mean": 4.063, "standard_error": 0.015, "cells": 6}, "mean_bond_length_angstrom": {"mean": 1.749, "standard_error": 0.002, "cells": 6}, "formation_energy_ev_per_atom": {"mean": -1.396, "standard_error": 0.011, "cells": 6}, "reuss_lower_bound_on_youngs_modulus_gpa": 195.591, "neighbours": {"N": {"Si": {"number": 2.837, "median_distance_angstrom": 1.739}, "Zr": {"number": 0.184, "median_distance_angstrom": 2.147}}, "O": {"Si": {"number": 2.028, "median_distance_angstrom": 1.638}, "Zr": {"number": 0.111, "median_distance_angstrom": 2.139}}, "Si": {"N": {"number": 3.404, "median_distance_angstrom": 1.739}, "O": {"number": 0.608, "median_distance_angstrom": 1.638}}, "Zr": {"N": {"number": 4.417, "median_distance_angstrom": 2.147}, "O": {"number": 0.667, "median_distance_angstrom": 2.139}}}, "spectrum": {"note": "Near and below the gap it includes the defect states that so fast a quench leaves.", "photon_energy_ev": [2.8, 3.3, 3.8, 4.3, 4.8, 5.3, 5.8, 6.3, 6.8], "epsilon_2": [0.0, 0.02, 0.052, 0.126, 0.297, 0.668, 1.03, 1.279, 1.648]}, "notes_on_the_results": {"remarks": ["HSE06's highest filled and lowest empty levels at Γ, which may be a defect's, lie 3.44, 3.34, 3.40, 4.24 eV apart in the cells. It puts the six levels on each side of the gap 0.97 eV further apart, on average, than r²SCAN does.", "Tauc's line is fitted to the cells' mean r²SCAN spectrum of independent electrons, raised by that much, where α is 30,000 to 200,000 cm⁻¹. α first reaches 10,000 cm⁻¹ at 4.20 eV and 100,000 cm⁻¹ at 5.55 eV.", "The cells' own indices are 1.996, 1.984, 2.018, 1.988, and those cells' mean density is 3.109 g/cm³."]}, "run_times": ["melt and quench on the learned potential PET-MAD-S 1.6 (with VASP's single points, to correct its pressure), 6 runs (102 atoms): 6,401 to 6,645 s each on 4 vCPUs (AMD EPYC).", "r²SCAN+rVV10 relaxation in VASP, 6 runs (102 atoms): 211 to 391 s each on 16 vCPUs (AMD EPYC, Intel Xeon).", "r²SCAN response to a field in VASP, 4 runs (102 atoms): 1,022 to 1,393 s each on 16 vCPUs (AMD EPYC).", "r²SCAN+rVV10 force constants in VASP, 4 runs (102 atoms): 564 to 772 s each on 16 vCPUs (AMD EPYC).", "r²SCAN+rVV10 elastic constants in VASP, 6 runs (102 atoms): 580 to 1,043 s each on 16 vCPUs (AMD EPYC).", "HSE06 levels in VASP, 4 runs (102 atoms): 99 to 181 s each on 16 vCPUs (AMD EPYC).", "r²SCAN optical spectrum in VASP, 4 runs (102 atoms): 572 to 1,270 s each on 16 vCPUs (AMD EPYC)."]}